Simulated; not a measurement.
{"formula": "ZrMnFeP2", "space_group": "I-4m2", "property": "plasma frequency and Fermi velocity", "method": {"name": "r²SCAN", "program": "The DFT code and BoltzTraP2 26.3.1", "known_error": "In our tests on 28 metals, its plasma frequencies missed the measured ones by 13% in the median and were mostly too high, most of all in the magnets Fe and FeSn, at 1.7 and 2.6 times the measured."}, "notes": ["BoltzTraP2 interpolated the bands from 278 irreducible k-points. The sums over the Fermi surface are at 300 K, without spin–orbit coupling. The plasma frequency is Drude's, unscreened. All electrons are taken to have one mean free path λ, which isn't calculated. Correlations that make electrons heavier are left out.", "The remaining notes are on the crystal's structure and ground state.", "r²SCAN puts the magnetic metals Cr, Fe and Co too low in energy beside many of their compounds, so one that has been made can seem unstable, most of all where that element is among its competing phases."], "values": {"plasma_frequency_eV": 3.79, "rms_fermi_velocity_1e5_m_per_s": 3.6, "resistivity_times_mean_free_path_1e-16_ohm_m2": 13.5, "lowest_plasma_frequency_eV": 3.37, "highest_plasma_frequency_eV": 4.51, "resistivity_times_mean_free_path_along_best_axis_1e-16_ohm_m2": 10.8, "resistivity_times_mean_free_path_along_worst_axis_1e-16_ohm_m2": 15.5}, "structure": {"cell": {"a": 3.776, "c": 9.022}, "sites": [["Zr", "2a", 0, 0, 0], ["Mn", "2c", 0, 0.5, 0.25], ["Fe", "2d", 0, 0.5, 0.75], ["P", "4e", 0, 0, 0.3701]], "relaxed_in": "r²SCAN", "starting_structure": "a calculated one from the Alexandria database"}, "ground_state": {"method": "r²SCAN", "program": "dft", "energy_above_hull_meV_per_atom": 173, "magnetic_order": "none"}, "notes_on_the_results": {"notes": ["The plasma frequency is 3.37 eV in the ab plane and 4.51 along c, with a root mean square of 3.79. On their own k-mesh, these sums have 0.55 states per eV and atom at the Fermi level.", "The resistivity times λ is 15.5 × 10⁻¹⁶ Ω m² in the ab plane and 10.8 along c, with a harmonic mean of 13.5."]}, "run_times": {"this_property": ["r²SCAN single point with band energies, 3 runs (5 atoms, 864 k-points): from 13 s (bands at 108 k-points) to 21 s (bands at 320 k-points) on 4 vCPUs (AMD EPYC), summing to 51 s.", "BoltzTraP2, band interpolation and Boltzmann transport, 2 runs (5 atoms, 5 bands): 5 s (108 irreducible k-points) and 5 s (278 irreducible k-points) on 4 vCPUs (AMD EPYC).", "Together these used 4.1 vCPU-minutes."]}}